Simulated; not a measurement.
{"formula": "LuHCl", "space_group": "R-3m", "property": "Seebeck coefficient against doping and temperature", "of": {"carriers": "holes"}, "method": {"name": "Boltzmann equation at a constant relaxation time, on r²SCAN's bands with spin–orbit coupling and without rVV10", "program": "The DFT code and BoltzTraP2 26.3.1", "known_error": "In our tests on six undoped semimetals at 300 K, it had the wrong sign in four, and missed the measured coefficients by 9 to 177 μV/K. In later tests with the DFT code on ScAs and WSi₂, whose bands overlap by over 1 eV, it had the right signs, and missed their small coefficients by up to 7 μV/K. Our only test on a doped crystal whose bands overlap by over 0.1 eV in r²SCAN was Cu₃SbSe₄, which is really a semiconductor, and there it missed measured coefficients by up to 340 μV/K. Our checks add no k-points between the lines that a note describes, so a value can occasionally be off by several times what they show, above all where many bands cross near an edge, as in a supercell."}, "notes": ["Each mass is that of one parabolic band with as many holes and the same conductivity or Seebeck coefficient. Those are of the holes alone, and count the undoped crystal's own among them.", "While one sign of carrier conducts, the coefficient depends on how the relaxation time changes with energy, and not on its length. The second set of values has scattering in proportion to the density of states, which in doped crystals missed measurements by more, nearly always falling short, and sometimes had the wrong sign. Among undoped semimetals it had the measured sign in CoSi, NbP, NbAs, TaAs and ScAs, but on r²SCAN's bands not in Fe₂VAl.", "Doping only moves the Fermi level in the static crystal's bands, which is crude at 10²¹ per cm³. Phonon drag and polarons are left out, and whether the crystal can be so doped or so heated isn't calculated."], "caution": "Some of these results are doubtful; see the notes after them.", "structure": {"cell": {"a": 3.61, "c": 26.827}, "sites": [["Lu", "6c", 0, 0, 0.1182], ["H", "6c", 0, 0, 0.1969], ["Cl", "6c", 0, 0, 0.3891]], "relaxed_in": "r²SCAN+rVV10", "starting_structure": "a calculated one from the Materials Project"}, "values": {"net_doping_per_cm3": [1e+18, 1e+19, 1e+20, 1e+21], "seebeck_coefficient_microvolt_per_K": {"300 K": [-23, -23, -22, 7], "600 K": [-32, -32, -30, 12], "900 K": [-35, -35, -32, 12]}, "seebeck_coefficient_with_scattering_by_density_of_states_microvolt_per_K": {"300 K": [47, 48, 59, 2], "600 K": [91, 91, 93, 10], "900 K": [89, 88, 87, 19]}, "seebeck_coefficient_by_axis_microvolt_per_K": {"a": {"300 K": [-23, -23, -21, 7], "600 K": [-32, -32, -29, 12], "900 K": [-34, -34, -31, 12]}, "c": {"300 K": [-36, -36, -47, 10], "600 K": [-72, -73, -84, -150], "900 K": [-95, -96, -106, -212]}}, "conductivity_over_relaxation_time_1e18_per_ohm_m_s": {"300 K": [52, 51, 50, 50], "600 K": [52, 52, 51, 50], "900 K": [54, 54, 53, 51]}, "conductivity_over_relaxation_time_by_axis_1e18_per_ohm_m_s": {"a": {"300 K": [76, 76, 73, 75], "600 K": [78, 77, 75, 75], "900 K": [80, 80, 78, 77]}, "c": {"300 K": [2.9, 2.9, 2.7, 0.068], "600 K": [2.2, 2.2, 2.0, 0.11], "900 K": [1.8, 1.8, 1.6, 0.22]}}, "undoped_seebeck_coefficient_microvolt_per_K": {"300 K": -23, "600 K": -32, "900 K": -35}, "undoped_seebeck_coefficient_with_scattering_by_density_of_states_microvolt_per_K": {"300 K": 47, "600 K": 91, "900 K": 89}, "undoped_seebeck_coefficient_by_axis_microvolt_per_K": {"a": {"300 K": -23, "600 K": -32, "900 K": -34}, "c": {"300 K": -35, "600 K": -72, "900 K": -95}}, "undoped_conductivity_over_relaxation_time_1e18_per_ohm_m_s": {"300 K": 52, "600 K": 52, "900 K": 54}, "undoped_conductivity_over_relaxation_time_by_axis_1e18_per_ohm_m_s": {"a": {"300 K": 76, "600 K": 78, "900 K": 80}, "c": {"300 K": 2.9, "600 K": 2.2, "900 K": 1.8}}, "undoped_carriers_of_each_sign_per_cm3": {"300 K": 5.6e+20, "600 K": 5.8e+20, "900 K": 6.2e+20}, "fermi_level_below_the_valence_band_top_eV": {"300 K": [0.42, 0.43, 0.44, 0.71], "600 K": [0.44, 0.44, 0.45, 0.71], "900 K": [0.46, 0.47, 0.48, 0.72]}, "conductivity_mass_in_electron_masses": {"300 K": [0.46, 0.46, 0.46, 0.56], "600 K": [0.47, 0.47, 0.47, 0.57], "900 K": [0.48, 0.48, 0.49, 0.58]}, "seebeck_mass_in_electron_masses": {"300 K": [0.3, 0.3, 0.29, 0.24], "600 K": [0.3, 0.3, 0.29, 0.24], "900 K": [0.3, 0.3, 0.29, 0.24]}, "highest_power_factor_over_relaxation_time_1e10_W_per_m_K2_s": {"300 K": 0.28, "600 K": 0.72, "900 K": 0.75}, "doping_at_that_power_factor_per_cm3": {"300 K": 9e+20, "600 K": 1e+21, "900 K": 1e+21}, "seebeck_coefficient_at_that_power_factor_microvolt_per_K": {"300 K": 8, "600 K": 12, "900 K": 12}, "overlap_of_these_bands_eV": 0.53}, "ground_state": {"method": "r²SCAN+rVV10", "program": "dft", "energy_above_hull_meV_per_atom": 0, "magnetic_order": "none"}, "notes_on_the_results": {"notes": ["The undoped crystal's own electrons and holes change the coefficient by 10 μV/K or more up to 10²⁰ per cm³ at 300 K, up to 10²⁰ at 600 K and up to 10²⁰ at 900 K, and the second set's often at heavier doping and lower temperature too. Those values, of which some even have their sign reversed, hang on the overlap, and on giving electrons and holes the same relaxation time. r²SCAN can close a real gap. HSE06 gives these bands no gap.", "The bands have an overlap of 0.53 eV, against an overlap of 0.62 eV without spin–orbit coupling. A narrow gap or an overlap can change much with the method, and these results with it.", "Within 0.3 eV of their top, the valence bands have maxima at the zone-boundary point k = (0, 0, 1.5) (one valley). Here k is in the reciprocal axes of the conventional cell. Valleys with a barrier of under 15 meV between them count as one. Where two bands cross, the interpolation can make the crossing look like a valley.", "The sums count the calculated bands' states within 1.2 eV of the band edges, with BoltzTraP2's limit on the Fermi function's argument (fd._FD_XMAX) set to 60. For the second set, our script finds the mean squared velocity at each energy in bins of 0.005 meV, on up to eight randomly shifted k-meshes.", "BoltzTraP2 interpolated the bands from 975 k-points that symmetry leaves distinct, and misses further points near the edges by about 1 meV. The crystal's lattice planes lie up to 8.9 Å apart, so each k-point near a band edge was put on a line of 12 across the zone, at right angles to those planes. As a check, the sums were repeated with lines of half as many, and with a Fourier series that is smoother from one line to the next, and on a coarser mesh of the interpolated bands, each time with other random shifts. That changes the given tables of Seebeck coefficients and conductivities by 1% or less, with a coefficient's size taken as at least 86 μV/K and at most 500.", "If the real crystal has a gap, even HSE06 may leave it too narrow or closed, since the structure was relaxed without one, which can move the bonds that set it.", "The undoped values hang on the overlap, and the coefficient above all on the assumption that electrons and holes have the same relaxation time. At 300, 600 and 900 K the two sets disagree even in its sign, so the bands alone don't settle it.", "The values without an axis are for grains of all orientations side by side. It can conduct under 5% as well along c as it does at best, so the coefficient there is of little use, and a few carriers of the other sign can set it.", "The highest power factor is sought among the dopings of 10¹⁷ to 10²¹ per cm³ that give the coefficient the carriers' own sign, and leave the Fermi level within 0.5 eV of the overlap. At 600 and 900 K it is still rising at one of those limits. At 300, 600 and 900 K its coefficient is under 100 μV/K in size, so the carriers' own conduction of heat would leave a poor thermoelectric."]}, "run_times": {"this_property": ["r²SCAN single point, 2 runs (6 atoms): 6 s (100 k-points) and 13 s (1,024 k-points) on 4 vCPUs (Intel Xeon).", "r²SCAN single point with band energies, 2 runs (6 atoms, 578 k-points): 10 s (bands at 18 k-points) and 25 s (bands at 267 k-points) on 4 vCPUs (Intel Xeon).", "r²SCAN single point with band energies (6 atoms, 578 k-points, bands at 776 k-points): 14 s on 16 vCPUs (Intel Xeon).", "r²SCAN+SOC single point with band energies, 3 runs (6 atoms, 675 k-points): from 7 s (bands at 49 k-points) to 27 s (bands at 254 k-points) on 16 vCPUs, summing to 55 s.", "r²SCAN+SOC single point with band energies, 2 runs (6 atoms, 675 k-points, bands at 227 k-points): 2.1 to 2.2 min each on 4 vCPUs (Intel Xeon).", "BoltzTraP2, band interpolation and Boltzmann transport, 4 runs (6 atoms, 5 bands): from 19 s (746 irreducible k-points) to 41 s (975 irreducible k-points) on 4 vCPUs (AMD EPYC), summing to 99 s.", "BoltzTraP2, band interpolation and search for valleys (6 atoms, 5 bands, 527 irreducible k-points): 4 s on 4 vCPUs (AMD EPYC).", "Together these used 46 vCPU-minutes."]}}